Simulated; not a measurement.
{"formula": "CsVCl3", "space_group": "P6_3/mmc", "property": "quasiparticle band gap", "method": {"name": "G₀W₀ from r²SCAN, without phonons or spin–orbit coupling, but for the values that name the coupling", "program": "VASP 6.6.1", "known_error": "In our tests on 16 magnetic insulators of 3d metals, G₀W₀ from r²SCAN missed the measured gap, mostly an optical one, by 0.35 eV on average and by 1.1 at worst, and was usually too narrow."}, "notes": ["The d orbitals of V are filled as in the ground state, but neither r²SCAN nor G₀W₀ has a U.", "Whether the gap is direct is judged in the zone of the magnetic cell, which is twice as large as the crystal's primitive cell and folds its bands.", "Excitations within a partly filled d shell can absorb light far below this gap.", "VASP gives the quasiparticle levels, in the ground state's magnetic order, and our own scripts extrapolate them in k-points and basis and interpolate them between k-points.", "The remaining notes are on the crystal's structure and ground state.", "r²SCAN+U+rVV10 can choose the wrong magnetic order, or give one to a crystal that really has none."], "caution": "Some of these results are doubtful; see the notes after them.", "structure": {"cell": {"a": 7.182, "c": 6.005}, "sites": [["Cs", "2c", "1/3", "2/3", 0.25], ["V", "2a", 0, 0, 0], ["Cl", "6h", 0.8404, 0.6808, 0.25]], "relaxed_in": "r²SCAN+U+rVV10 (U = 1 eV on V)", "starting_structure": "a measured one from the Crystallography Open Database"}, "values": {"band_gap_eV": 4.59, "gap_type": "indirect, but nearly direct", "least_direct_gap_eV": 4.6, "numerical_error_eV": 0.19, "band_gap_with_spin_orbit_eV": 4.58, "band_gap_in_r²SCAN_eV": 2.65, "quasiparticle_weight_at_valence_top": 0.73, "quasiparticle_weight_at_conduction_bottom": 0.73}, "ground_state": {"method": "r²SCAN+U+rVV10", "program": "our DFT code", "energy_above_hull_meV_per_atom": 0, "band_gap_eV": 3.33, "magnetic_order": "antiferromagnetic"}, "notes_on_the_results": {"notes": ["Other k-points, in another valley or along a flat band, lie so near an edge in energy that whether the gap is direct is too close to tell.", "By their charge within the atoms' spheres, the states at the top are 73% V d, and those at the bottom 70% V d. In these runs r²SCAN's own gap is 2.65 eV, and these two states lie 2.68 eV apart in it. The electrons' permittivity ε∞, in the RPA on r²SCAN's orbitals, is 2.9 on the finest mesh. The quasiparticles' weights Z are 0.73 at the top and 0.73 at the bottom.", "Convergence: meshes of 2 and 8 k-points, with the screening and the empty bands cut off at 100 eV, put the two edge states 4.67 eV apart. Extrapolating the mesh changes that by 0.00 eV, and extrapolating the basis by −0.09 eV. These steps are numerical, and only their sum is G₀W₀'s gap. The basis's effect was found on a coarse mesh, in the chemical cell with parallel spins, with cutoffs of up to 320 eV, and carried to these states by a fit on their orbitals. The gap's numerical error is about ±0.19 eV, mostly from the basis.", "With spin–orbit coupling and the spins along c, the gap is 4.58 eV. The shifts are those of like states in PBEsol+U, at the edges' k-points and others near them in energy. They are found in a fixed potential, so any reordering of the d orbitals is left out. Self-consistent r²SCAN+U was tried first, but didn't finish, or didn't reach this state or find its like levels.", "The remaining notes are on the crystal's structure and ground state.", "An estimate puts this formula's other structure higher. It rests on a stored DFT result in our DFT code's r²SCAN+U, shifted by a fit to the scale of our DFT code's r²SCAN+U+rVV10. Only the shift depends on a structure that a learned potential relaxed."]}, "run_times": {"this_property": ["VASP, G₀W₀@r²SCAN quasiparticle energies with ground states in r²SCAN+U and r²SCAN, 2 runs (2 k-points, 100 eV screening cutoff, spin-polarised): 3.6 min (10 atoms, 656 bands) and 35 min (20 atoms, 1,312 bands) on 16 vCPUs (AMD EPYC).", "VASP, G₀W₀@r²SCAN quasiparticle energies with ground states in r²SCAN+U and r²SCAN, 3 runs (spin-polarised): from 29 min (10 atoms, 2 k-points, 2,592 bands, 260 eV screening cutoff) to 1.7 h (20 atoms, 2×2×2 k-mesh, 1,312 bands, 100 eV screening cutoff) on 32 vCPUs, summing to 3.0 h.", "VASP, r²SCAN+U band energies with and without spin–orbit coupling, including ground states in r²SCAN+U and r²SCAN, with its SCF unconverged (20 atoms, 2 k-points, spin-polarised): 45 min on 16 vCPUs (AMD EPYC).", "VASP, PBEsol+U band energies with and without spin–orbit coupling, including ground states in r²SCAN+U, r²SCAN and PBEsol+U (20 atoms, 2 k-points, spin-polarised): 7.6 min on 16 vCPUs (AMD EPYC).", "Together these used 119 vCPU-hours."]}}